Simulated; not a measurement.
{"formula": "Zn2NF", "space_group": "Pna2_1", "property": "band gap under pressure", "method": {"name": "r²SCAN, from cells of slightly less and more volume with the shape and atoms relaxed, at 0 K", "program": "dft", "known_error": "In our tests of r²SCAN on nine mostly stiff crystals without moments, the gap's dE/d ln V was on average 1.0 eV from the measured one and its dE/dP 7 meV per GPa, though a soft crystal's error per GPa can be many times that."}, "notes": ["The remaining notes are on the crystal's structure and ground state.", "The gap in r²SCAN is typically 20 to 30% too narrow, by our tests."], "caution": "Some of these results are doubtful; see the notes after them.", "structure": {"cell": {"a": 5.866, "b": 7.356, "c": 6.004}, "sites": [["Zn", "4a", 0.0285, 0.0037, 0], ["Zn", "4a", 0.0877, 0.6522, 0.2461], ["N", "4a", 0.0846, 0.1242, 0.7369], ["F", "4a", 0.0782, 0.5373, 0.5702]], "relaxed_in": "r²SCAN", "starting_structure": "a guess, made by putting other elements into another crystal's structure, and relaxing or resizing it with learned potentials"}, "values": {"gap_slope_with_pressure_meV_per_GPa": null, "gap_slope_with_log_volume_eV": null, "least_direct_gap_slope_with_log_volume_eV": -1.0, "hydrostatic_bulk_modulus_GPa": 38.9}, "ground_state": {"method": "r²SCAN", "program": "dft", "energy_above_hull_meV_per_atom": 8, "band_gap_eV": 2.03, "magnetic_order": "none"}, "notes_on_the_results": {"notes": ["With 2% less and more volume (steps of 0.02 in ln V), and the shape and atoms relaxed, the pressure changes by +0.70 and −0.85 GPa, which is a bulk modulus of 38.9 GPa. Each 1% of volume changes a by 0.06%, b by 0.80% and c by 0.14%.", "The r²SCAN gap changes by +14 meV when squeezed and by −23 meV when stretched. Those make no single slope, as the top of the valence bands moves to another k-point when squeezed. The squeezed side alone gives a dE/d ln V of −0.70 eV and the stretched side −1.14, and neither counts as a result.", "The least direct gap changes by +17 meV when squeezed and by −23 meV when stretched, so its dE/d ln V is −1.00 eV and its dE/dP is 25.7 meV per GPa.", "A slope of under 1 eV in the volume is within the method's error, so even its sign is unsure.", "The remaining notes are on the crystal's structure and ground state.", "The crystal lies 8 meV per atom above another structure of this formula, one from our own calculations in space group Pbam."]}, "run_times": {"this_property": ["r²SCAN relaxation in a fixed cell, 6 runs (16 atoms, 150 k-points): from 15 s (2 steps) to 28 s (5 steps) on 16 vCPUs (AMD EPYC), summing to 2.2 min.", "r²SCAN single point with band energies, 3 runs (16 atoms, 36 k-points, bands at 47 k-points): 22 to 24 s each on 4 vCPUs (AMD EPYC), summing to 68 s.", "Together these used 39 vCPU-minutes."]}}